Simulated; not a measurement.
{"formula": "BiSeBr", "space_group": "Pnma", "property": "effective masses", "method": {"name": "r²SCAN+rVV10 without spin–orbit coupling or phonons, as the bare bands' conductivity masses, averaged over each edge's carriers at 300 K", "program": "The DFT code and BoltzTraP2 26.3.1", "known_error": "Without spin–orbit coupling, masses in compounds of Tl, Pb, Bi, Po or At can be far off, and in our tests on two lead chalcogenides were about four times the measured ones or more."}, "notes": ["A carrier's mass is the harmonic mean over directions.", "The distance to the next band is the least at one k-point, among the states within 0.1 eV of the edge.", "Spin–orbit coupling on its heavy atoms can change the masses markedly.", "Coordinates of k are in the reciprocal axes of the conventional cell.", "The remaining notes are on the crystal's structure and ground state.", "Without spin–orbit coupling, the gap in r²SCAN+rVV10 of a compound of Pb, Bi or Po can be far wider than the real one, as it is in PbTe and Bi₂Te₃.", "With spin–orbit coupling a gap in r²SCAN+rVV10 is usually too narrow, so it needn't be nearer the real one than the gap without."], "caution": "Some of these results are doubtful; see the notes after them.", "structure": {"cell": {"a": 8.295, "b": 4.114, "c": 10.473}, "sites": [["Bi", "4c", 0.1305, 0.25, 0.1336], ["Se", "4c", 0.3191, 0.25, 0.4513], ["Br", "4c", 0.0204, 0.25, 0.6863]], "relaxed_in": "r²SCAN+rVV10", "starting_structure": "a calculated one from the Materials Project"}, "values": {"electron_mass_mₑ": 0.37, "electron_masses_by_direction_mₑ": {"along b": 0.24, "along c": 0.45, "along a": 0.59}, "electron_density_of_states_mass_mₑ": 0.98, "effective_density_of_conduction_states_at_300_K_per_cm3": 2.4e+19, "conduction_bottom_at": "near k = (0.26, 0, 0.28)", "distance_to_the_next_conduction_band_eV": 0.05, "hole_mass_mₑ": 1.2, "hole_masses_by_direction_mₑ": {"along c": 0.84, "along b": 1.3, "along a": 2.0}, "hole_density_of_states_mass_mₑ": 1.8, "effective_density_of_valence_states_at_300_K_per_cm3": 6.3e+19, "valence_top_at": "near k = (0, 0.17, 0)", "distance_to_the_next_valence_band_eV": 0.0}, "ground_state": {"method": "r²SCAN+rVV10", "program": "dft", "energy_above_hull_meV_per_atom": 0, "magnetic_order": "none"}, "notes_on_the_results": {"notes": ["With spin–orbit coupling the conduction bottom is at Γ, so the electrons' masses may differ from these."]}, "run_times": {"this_property": ["r²SCAN+rVV10 single point with band energies, 6 runs (12 atoms, 36 k-points): from 7 s (bands at 36 k-points) to 27 s (bands at 320 k-points) on 16 vCPUs (AMD EPYC), summing to 1.7 min.", "r²SCAN+rVV10 single point with band energies (12 atoms, 36 k-points, bands at 2 k-points): 11 s on 4 vCPUs (AMD EPYC).", "BoltzTraP2, band interpolation and Boltzmann transport (12 atoms, 8 bands, 676 irreducible k-points): 16 s on 4 vCPUs (AMD EPYC).", "Together these used 28 vCPU-minutes."]}}